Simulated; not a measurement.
{"material": "LaZn on SiGe(110)", "family": "metallic compounds on silicon and germanium", "design": {"semiconductor": "SiGe", "face": "(110)", "contact": "LaZn"}, "name": "LaZn on SiGe(110)", "semiconductor": "SiGe", "semiconductor_face": "(110)", "contact": "LaZn", "contact_structure": "relaxed from COD 9008827", "contact_space_group": "Pm-3m", "spin": "none, so any magnetic order is left out", "terminating_element": null, "segregated_element": null, "method": "Periodic cells of alternating semiconductor and contact, each with two interfaces and its own orientation of the contact, which takes the strain. The learned potential PET-MAD chose each cell's endings and arrangement. Our DFT code then relaxed all but the semiconductor's middle in r²SCAN (PAW, 480 eV). That build's own runs of the bulk crystals set its energies and levels against tables of the crystals' lattices, energies of formation and HSE06 band edges. Those tables and the comparison with measurements were made beforehand, with older builds of our DFT code. The potential searched cells 1 and 2 twice, on slabs with 6 and with 12 Å of the contact, and the first structure was kept unless the second was over 0.02 J/m² lower by that potential. A barrier joins r²SCAN's Fermi level to the bulk's HSE06 band edges through the electrostatic potential in that middle, with spin–orbit coupling in the valence edge. It and the interface energy are means of the cell's two interfaces. The interface energy is against the bulk semiconductor and the strained contact, whose strain energy is the learned potential's, at the chemical potentials given, which are in the middle of any range that is left free, and against the pure element for any added atoms. That with no reservoir has each cell at the potentials that favour it least, of those that the two crystals allow. A relaxation has settled once its forces are under 0.12 eV/Å and the next step promises under 0.03 eV, or once they are under 0.35 eV/Å and two steps have gained under 0.03 eV.", "check_against_measurements": {"summary": "This method failed its comparison with measurements on such contacts. Against published barriers of 12 compound contacts on Si and Ge, half of them sputtered nitrides and most with one reading, it was 0.30 eV off (root mean square). The difference between two contacts was 0.36 eV off, which is worse than the 0.26 eV of predicting none, and had the right sign in only 7 of 18 pairs that differ by 0.2 eV or more. Three of the nitrides, including the worst miss, had an amorphous layer at the interface, which the calculation lacks, but it fails without them too. SiGe and interface energies are unchecked. So these values are this method's, and aren't known to be a real contact's.", "properties": {}}, "notes": ["every interface is clean and at 0 K; the search lets the outer 3 to 4 Å of each crystal mix, which for a reactive metal can take up most or all of the contact, as that may be only 11 Å thick", "the search is short and can miss the lowest arrangement, and the barriers have no image lowering or band bending", "the k-mesh is shifted to leave out the zone's centre, so states at a band's very edge aren't sampled; a negative barrier means that the Fermi level lies in the band, and its size is rough", "VASP supplied the band edges' small steps from the k-mesh to the true extrema, and the spin–orbit shift", "SiGe is an ordered crystal, which stands for the alloy with equal parts"], "caution": "Some of these results are doubtful; see the notes after them.", "electron_barrier_eV": 0.69, "hole_barrier_eV": 0.35, "hse06_band_gap_eV": 1.03, "interface_energy_J_per_m2": -0.94, "interface_energy_with_no_reservoir_J_per_m2": -0.74, "values_are": "means over the cells", "cells_without_a_result": 0, "barrier_standard_error_eV": 0.12, "barrier_standard_error_is": "from the difference between a cell's two interfaces", "chemical_potentials_against_the_elements_eV": {"Si": 0.01, "Ge": 0.01, "La": -0.34, "Zn": -0.34}, "cells": [{"contact_face": "(100)", "contact_strains_percent": [4.5, -1.5], "area_angstrom2": 87.0, "formula": "Ge56La32Si56Zn24", "electron_barrier_eV": 0.66, "hole_barrier_eV": 0.37, "interface_energy_J_per_m2": -1.1, "rough_electron_barriers_at_the_semiconductors_upper_and_lower_faces_from_the_field_in_its_middle_eV": [0.58, 0.75], "depth_of_the_deepest_atom_whose_bonding_differs_from_the_bulks_angstrom": 3.8, "k_mesh": [4, 2, 1], "largest_force_eV_per_angstrom": 0.106, "relaxation_settled": true, "thickest_mixed_layer_angstrom": 5.4, "contact_atoms": 56, "contact_atoms_over_3.6_angstrom_from_the_semiconductors": 21, "structure_from_the_learned_potential": {"lattice_angstrom": [[7.841, 0.0, 0.0], [0.0, 11.089, 0.0], [-1.937, -1.219, 44.238]], "species": ["Zn", "Zn", "Zn", "La", "Si", "Zn", "Si", "Zn", "Si", "Zn", "La", "La", "Ge", "Si", "La", "La", "La", "La", "Ge", "Ge", "Si", "Ge", "Si", "Ge", "Ge", "Ge", "Ge", "Si", "Si", "Si", "Si", "Si", "Ge", "Ge", "Ge", "Si", "Si", "Ge", "Si", "Si", "Si", "Ge", "Ge", "Si", "Ge", "Ge", "Si", "Si", "Si", "Si", "Ge", "Ge", "Ge", "Ge", "Si", "Si", "Si", "Si", "Ge", "Ge", "Ge", "Ge", "Si", "Si", "Si", "Si", "Ge", "Ge", "Ge", "Ge", "Si", "Si", "Si", "Si", "Ge", "Ge", "Ge", "Ge", "Si", "Si", "Si", "Si", "Ge", "Ge", "Ge", "Ge", "Si", "Si", "Si", "Si", "Ge", "Ge", "Ge", "Ge", "Si", "Si", "Si", "Si", "Ge", "Ge", "Ge", "Ge", "Ge", "Ge", "Si", "Ge", "Ge", "Si", "Si", "Si", "Si", "La", "Ge", "Ge", "Si", "Si", "Ge", "Ge", "La", "Si", "Si", "Ge", "Ge", "Ge", "La", "La", "La", "La", "Zn", "Zn", "Zn", "La", "Si", "Si", "Ge", "Zn", "Zn", "Zn", "La", "La", "La", "La", "La", "La", "Zn", "Zn", "Zn", "Zn", "Zn", "Zn", "La", "La", "La", "La", "La", "La", "Zn", "Zn", "Zn", "Zn", "Zn", "Zn", "La", "La", "La", "La", "La", "La"], "cartesian_positions_angstrom": [[5.867, 10.702, -17.985], [1.95, 3.673, -18.066], [5.84, 3.678, -17.79], [1.972, 7.061, -18.008], [2.022, 10.352, -17.881], [5.729, 6.793, -17.65], [7.803, 9.354, -17.141], [4.088, 9.189, -17.127], [3.859, 4.878, -16.766], [7.866, 4.72, -16.816], [3.919, 1.633, -16.313], [0.097, 1.412, -16.322], [7.766, 7.072, -15.79], [3.951, 7.08, -15.713], [1.983, 9.258, -14.671], [5.924, 9.264, -14.62], [5.858, 5.122, -14.269], [1.974, 5.192, -14.224], [5.875, 1.704, -13.786], [2.01, 1.739, -13.771], [3.928, 0.247, -13.57], [0.035, 0.234, -13.495], [1.934, 8.099, -11.922], [5.93, 8.038, -11.925], [7.84, 4.343, -11.861], [3.932, 4.349, -11.851], [3.913, 9.607, -11.8], [0.035, 9.583, -11.759], [5.885, 2.91, -11.704], [1.969, 2.93, -11.69], [0.008, 11.046, -9.889], [3.924, 11.071, -9.872], [5.892, 1.373, -9.844], [1.963, 1.382, -9.838], [1.964, 6.946, -9.798], [0.009, 5.548, -9.797], [3.923, 5.56, -9.795], [5.892, 6.92, -9.746], [5.887, 2.752, -7.861], [1.963, 2.749, -7.851], [1.962, 8.341, -7.852], [3.924, 9.728, -7.863], [0.008, 9.733, -7.859], [5.888, 8.348, -7.839], [3.923, 4.144, -7.856], [0.009, 4.145, -7.85], [0.002, 0.004, -5.882], [0.002, 5.541, -5.89], [3.923, 0.002, -5.884], [3.922, 5.538, -5.892], [5.884, 6.935, -5.888], [5.884, 1.387, -5.883], [1.965, 6.936, -5.894], [1.965, 1.384, -5.878], [1.96, 2.772, -3.921], [1.96, 8.317, -3.921], [5.881, 2.772, -3.921], [5.881, 8.317, -3.921], [0.0, 9.703, -3.921], [0.0, 4.158, -3.921], [3.921, 9.703, -3.921], [3.921, 4.158, -3.921], [3.921, 5.545, -1.96], [3.921, 0.0, -1.96], [0.0, 5.545, -1.96], [0.0, 0.0, -1.96], [1.96, 1.386, -1.96], [1.96, 6.931, -1.96], [5.881, 1.386, -1.96], [5.881, 6.931, -1.96], [5.881, 8.317, -0.0], [5.881, 2.772, -0.0], [1.96, 8.317, -0.0], [1.96, 2.772, -0.0], [3.921, 4.158, 0.0], [3.921, 9.703, 0.0], [0.0, 4.158, 0.0], [0.0, 9.703, 0.0], [0.0, 0.0, 1.96], [0.0, 5.545, 1.96], [3.921, 0.0, 1.96], [3.921, 5.545, 1.96], [5.881, 6.931, 1.96], [5.881, 1.386, 1.96], [1.96, 6.931, 1.96], [1.96, 1.386, 1.96], [1.96, 2.772, 3.921], [1.96, 8.317, 3.921], [5.881, 2.772, 3.921], [5.881, 8.317, 3.921], [0.0, 9.703, 3.921], [0.0, 4.158, 3.921], [3.921, 9.703, 3.921], [3.921, 4.158, 3.921], [3.894, 5.562, 5.863], [3.927, 0.018, 5.856], [-0.021, 5.505, 5.914], [0.014, -0.038, 5.958], [1.966, 1.406, 5.902], [1.92, 6.919, 5.866], [5.91, 1.389, 5.919], [5.863, 6.916, 5.856], [3.849, 9.724, 7.81], [4.0, 4.217, 7.815], [1.89, 8.327, 7.799], [0.12, 4.142, 7.901], [7.79, 9.726, 8.002], [5.862, 8.318, 7.796], [5.915, 2.806, 7.909], [2.152, 2.721, 7.986], [3.284, 0.502, 9.29], [0.323, 1.203, 9.739], [5.974, 6.96, 9.753], [2.096, 6.994, 9.774], [4.049, 5.527, 9.83], [0.069, 5.52, 9.929], [5.182, 1.789, 10.031], [2.048, 3.244, 10.712], [5.652, 9.801, 10.725], [2.748, 10.81, 11.452], [3.144, 8.396, 11.493], [4.256, 3.814, 11.595], [7.637, 3.827, 11.714], [0.37, 10.561, 12.421], [1.935, 5.932, 12.703], [5.72, 6.507, 12.762], [5.827, 1.612, 13.159], [1.885, 2.021, 13.447], [7.312, 4.134, 14.223], [4.33, 4.145, 14.231], [0.196, 8.359, 13.853], [3.109, 9.561, 14.162], [5.999, 9.749, 14.108], [0.234, 10.718, 14.998], [3.72, 6.451, 15.236], [0.041, 6.298, 15.268], [3.922, 2.114, 15.74], [7.644, 2.121, 15.801], [1.96, 4.324, 16.725], [1.866, 0.432, 17.45], [1.777, 8.229, 16.958], [5.832, 4.401, 16.851], [5.685, 0.088, 16.99], [5.794, 8.087, 16.779], [3.717, 6.132, 18.84], [3.975, 2.422, 18.53], [3.928, 9.54, 19.092], [7.868, 6.178, 18.566], [7.576, 2.381, 18.502], [7.661, 9.604, 19.094], [1.683, 4.108, 20.416], [1.907, 0.614, 20.644], [1.835, 7.912, 20.739], [5.686, 3.996, 20.645], [5.862, 0.536, 20.556], [5.854, 7.575, 20.672], [3.722, 5.849, 22.217], [3.862, 2.042, 22.435], [3.942, 9.842, 22.268], [7.873, 5.806, 22.636], [7.794, 2.199, 22.582], [7.665, 9.81, 22.225], [2.153, 3.768, 24.224], [1.684, 0.016, 24.415], [2.063, 7.754, 24.014], [5.701, 4.146, 24.105], [5.632, 0.642, 24.495], [5.859, 8.046, 24.081]]}, "structure_relaxed_in_r2scan": {"lattice_angstrom": [[7.841, 0.0, 0.0], [0.0, 11.089, 0.0], [-1.995, -1.293, 44.36]], "species": ["Zn", "Zn", "Zn", "La", "Si", "Zn", "Si", "Zn", "Si", "Zn", "La", "La", "Ge", "Si", "La", "La", "La", "La", "Ge", "Ge", "Si", "Ge", "Si", "Ge", "Ge", "Ge", "Ge", "Si", "Si", "Si", "Si", "Si", "Ge", "Ge", "Ge", "Si", "Si", "Ge", "Si", "Si", "Si", "Ge", "Ge", "Si", "Ge", "Ge", "Si", "Si", "Si", "Si", "Ge", "Ge", "Ge", "Ge", "Si", "Si", "Si", "Si", "Ge", "Ge", "Ge", "Ge", "Si", "Si", "Si", "Si", "Ge", "Ge", "Ge", "Ge", "Si", "Si", "Si", "Si", "Ge", "Ge", "Ge", "Ge", "Si", "Si", "Si", "Si", "Ge", "Ge", "Ge", "Ge", "Si", "Si", "Si", "Si", "Ge", "Ge", "Ge", "Ge", "Si", "Si", "Si", "Si", "Ge", "Ge", "Ge", "Ge", "Ge", "Ge", "Si", "Ge", "Ge", "Si", "Si", "Si", "Si", "La", "Ge", "Ge", "Si", "Si", "Ge", "Ge", "La", "Si", "Si", "Ge", "Ge", "Ge", "La", "La", "La", "La", "Zn", "Zn", "Zn", "La", "Si", "Si", "Ge", "Zn", "Zn", "Zn", "La", "La", "La", "La", "La", "La", "Zn", "Zn", "Zn", "Zn", "Zn", "Zn", "La", "La", "La", "La", "La", "La", "Zn", "Zn", "Zn", "Zn", "Zn", "Zn", "La", "La", "La", "La", "La", "La"], "cartesian_positions_angstrom": [[5.899, 10.703, -17.912], [2.015, 3.726, -18.114], [5.801, 3.663, -17.827], [1.943, 7.076, -18.087], [2.006, 10.375, -17.866], [5.742, 6.899, -17.737], [7.798, 9.361, -17.159], [4.072, 9.223, -17.169], [3.86, 4.911, -16.828], [7.857, 4.696, -16.859], [3.888, 1.6, -16.284], [0.077, 1.445, -16.284], [7.755, 7.065, -15.868], [3.929, 7.112, -15.763], [1.954, 9.285, -14.692], [5.908, 9.292, -14.627], [5.855, 5.207, -14.235], [1.949, 5.262, -14.206], [5.846, 1.689, -13.788], [2.012, 1.717, -13.744], [3.919, 0.203, -13.547], [0.022, 0.208, -13.498], [1.922, 8.096, -11.933], [5.929, 8.032, -11.941], [7.832, 4.317, -11.865], [3.916, 4.32, -11.856], [3.904, 9.584, -11.764], [0.026, 9.59, -11.727], [5.872, 2.882, -11.698], [1.961, 2.897, -11.668], [0.001, 11.049, -9.861], [3.92, 11.069, -9.852], [5.884, 1.373, -9.825], [1.956, 1.373, -9.811], [1.953, 6.946, -9.808], [0.007, 5.539, -9.801], [3.917, 5.561, -9.808], [5.891, 6.919, -9.757], [5.883, 2.759, -7.85], [1.961, 2.756, -7.841], [1.957, 8.332, -7.85], [3.919, 9.716, -7.855], [0.003, 9.724, -7.848], [5.886, 8.339, -7.836], [3.919, 4.15, -7.862], [0.005, 4.147, -7.85], [0.0, 0.005, -5.879], [0.0, 5.541, -5.89], [3.921, -0.001, -5.883], [3.922, 5.535, -5.892], [5.879, 6.932, -5.886], [5.879, 1.385, -5.88], [1.964, 6.932, -5.891], [1.963, 1.382, -5.876], [1.96, 2.772, -3.921], [1.96, 8.317, -3.921], [5.881, 2.772, -3.921], [5.881, 8.317, -3.921], [0.0, 9.703, -3.921], [0.0, 4.158, -3.921], [3.921, 9.703, -3.921], [3.921, 4.158, -3.921], [3.921, 5.545, -1.96], [3.921, 0.0, -1.96], [0.0, 5.545, -1.96], [0.0, 0.0, -1.96], [1.96, 1.386, -1.96], [1.96, 6.931, -1.96], [5.881, 1.386, -1.96], [5.881, 6.931, -1.96], [5.881, 8.317, 0.0], [5.881, 2.772, 0.0], [1.96, 8.317, 0.0], [1.96, 2.772, 0.0], [3.921, 4.158, 0.0], [3.921, 9.703, 0.0], [0.0, 4.158, 0.0], [0.0, 9.703, 0.0], [0.0, 0.0, 1.96], [0.0, 5.545, 1.96], [3.921, 0.0, 1.96], [3.921, 5.545, 1.96], [5.881, 6.931, 1.96], [5.881, 1.386, 1.96], [1.96, 6.931, 1.96], [1.96, 1.386, 1.96], [1.96, 2.772, 3.921], [1.96, 8.317, 3.921], [5.881, 2.772, 3.921], [5.881, 8.317, 3.921], [0.0, 9.703, 3.921], [0.0, 4.158, 3.921], [3.921, 9.703, 3.921], [3.921, 4.158, 3.921], [3.89, 5.566, 5.837], [3.936, 0.015, 5.861], [-0.02, 5.535, 5.882], [0.028, -0.05, 5.946], [1.972, 1.404, 5.931], [1.929, 6.929, 5.872], [5.922, 1.376, 5.913], [5.849, 6.92, 5.858], [3.863, 9.736, 7.826], [3.992, 4.212, 7.785], [1.908, 8.326, 7.811], [0.122, 4.158, 7.86], [7.799, 9.722, 7.996], [5.886, 8.304, 7.798], [5.916, 2.811, 7.884], [2.126, 2.755, 8.002], [3.29, 0.5, 9.336], [0.304, 1.121, 9.79], [6.036, 6.95, 9.777], [2.157, 6.988, 9.785], [4.112, 5.532, 9.766], [0.094, 5.491, 9.881], [5.204, 1.801, 10.018], [2.042, 3.153, 10.737], [5.644, 9.779, 10.704], [2.766, 10.764, 11.503], [3.177, 8.378, 11.534], [4.258, 3.811, 11.53], [7.599, 3.796, 11.661], [0.338, 10.429, 12.454], [1.881, 5.946, 12.69], [5.689, 6.615, 12.81], [5.808, 1.531, 13.125], [1.86, 2.001, 13.449], [7.297, 4.102, 14.172], [4.367, 4.152, 14.2], [0.181, 8.352, 14.048], [3.081, 9.551, 14.239], [5.97, 9.687, 14.111], [0.197, 10.772, 14.968], [3.627, 6.388, 15.212], [0.112, 6.206, 15.252], [4.043, 2.109, 15.678], [7.519, 2.086, 15.762], [1.941, 4.201, 16.852], [1.929, 0.47, 17.35], [1.779, 7.94, 17.155], [5.827, 4.388, 16.882], [5.657, 0.032, 17.044], [5.767, 7.966, 16.804], [3.822, 6.028, 19.122], [4.074, 2.407, 18.576], [3.84, 9.493, 19.087], [7.767, 6.032, 18.787], [7.507, 2.283, 18.497], [7.676, 9.666, 19.091], [1.786, 4.013, 20.489], [1.86, 0.531, 20.619], [1.779, 7.834, 20.866], [5.864, 3.96, 20.701], [5.814, 0.589, 20.714], [5.856, 7.747, 20.78], [3.804, 5.872, 22.176], [3.72, 1.943, 22.651], [3.888, 9.86, 22.399], [7.811, 5.778, 22.74], [7.897, 2.152, 22.724], [7.649, 9.837, 22.402], [2.151, 3.954, 24.321], [1.79, 0.03, 24.575], [1.977, 7.784, 24.088], [5.673, 4.055, 24.231], [5.699, 0.545, 24.626], [5.706, 7.896, 24.222]]}}, {"contact_face": "(110)", "contact_strains_percent": [4.5, 4.5], "area_angstrom2": 65.2, "formula": "Ge37La19Si38Zn16", "electron_barrier_eV": 0.6, "hole_barrier_eV": 0.44, "interface_energy_J_per_m2": -1.07, "rough_electron_barriers_at_the_semiconductors_upper_and_lower_faces_from_the_field_in_its_middle_eV": [0.42, 0.77], "depth_of_the_deepest_atom_whose_bonding_differs_from_the_bulks_angstrom": 3.8, "k_mesh": [4, 4, 1], "largest_force_eV_per_angstrom": 0.057, "relaxation_settled": true, "thickest_mixed_layer_angstrom": 5.6, "contact_atoms": 35, "contact_atoms_over_3.6_angstrom_from_the_semiconductors": 7, "structure_from_the_learned_potential": {"lattice_angstrom": [[3.921, 5.545, 0.0], [-7.841, 5.545, 0.0], [-2.827, -0.848, 38.532]], "species": ["Zn", "Zn", "Zn", "Ge", "La", "Ge", "Zn", "La", "La", "Si", "Si", "La", "Ge", "La", "Si", "Si", "Si", "La", "La", "Ge", "Si", "Ge", "Ge", "Si", "Ge", "Si", "Ge", "Ge", "Si", "Si", "Si", "Si", "Ge", "Ge", "Ge", "Si", "Si", "Si", "Ge", "Ge", "Ge", "Si", "Si", "Si", "Ge", "Ge", "Ge", "Si", "Si", "Si", "Ge", "Ge", "Ge", "Si", "Si", "Si", "Ge", "Ge", "Ge", "Si", "Si", "Si", "Ge", "Ge", "Ge", "Si", "Si", "Si", "Ge", "Ge", "Ge", "Ge", "Si", "Ge", "Si", "Ge", "Si", "Si", "Ge", "Si", "Ge", "Ge", "Si", "Zn", "La", "La", "La", "Zn", "La", "Si", "Ge", "Zn", "Zn", "Si", "La", "La", "Zn", "Zn", "Zn", "Zn", "Zn", "La", "La", "La", "Zn", "Zn", "Zn", "La", "La", "La"], "cartesian_positions_angstrom": [[-2.602, 7.413, -17.35], [-4.601, 8.96, -16.207], [-0.445, 6.503, -16.327], [-2.528, 2.526, -15.819], [0.343, 1.874, -15.825], [-4.585, 6.336, -15.995], [1.221, 4.789, -15.094], [-5.499, 3.616, -14.939], [-2.16, 5.267, -14.201], [3.55, 4.845, -14.087], [-3.728, 8.36, -12.88], [1.464, 7.028, -12.895], [0.189, 3.558, -12.911], [-5.994, 6.255, -12.598], [-1.5, 7.729, -12.142], [-3.914, 4.065, -11.965], [-0.144, 2.069, -10.91], [2.501, 4.175, -10.533], [-1.325, 4.967, -10.425], [-3.03, 7.65, -10.193], [-4.314, 5.478, -10.014], [-2.349, 1.681, -9.921], [-6.553, 6.342, -9.354], [-2.0, 8.274, -7.966], [-3.955, 4.173, -7.928], [-5.891, 8.173, -7.816], [0.115, 4.165, -7.913], [-3.853, 9.804, -7.851], [-1.943, 2.811, -7.875], [-3.918, 5.527, -5.914], [-7.863, 5.561, -5.854], [0.012, 5.511, -5.921], [-1.946, 6.922, -5.935], [-5.866, 6.898, -5.812], [1.938, 6.95, -5.89], [-1.96, 8.317, -3.921], [-5.881, 8.317, -3.921], [-1.96, 2.772, -3.921], [-3.921, 4.158, -3.921], [-3.921, 9.703, -3.921], [0.0, 4.158, -3.921], [-3.921, 5.545, -1.96], [0.0, 0.0, -1.96], [0.0, 5.545, -1.96], [-1.96, 6.931, -1.96], [-5.881, 6.931, -1.96], [1.96, 6.931, -1.96], [-1.96, 8.317, 0.0], [-5.881, 8.317, 0.0], [-1.96, 2.772, 0.0], [-3.921, 4.158, 0.0], [-3.921, 9.703, 0.0], [0.0, 4.158, 0.0], [-3.921, 5.545, 1.96], [-7.841, 5.545, 1.96], [0.0, 5.545, 1.96], [-1.96, 6.931, 1.96], [-5.881, 6.931, 1.96], [1.96, 6.931, 1.96], [-1.96, 8.317, 3.921], [1.96, 2.772, 3.921], [-1.96, 2.772, 3.921], [-3.921, 4.158, 3.921], [-3.921, 9.703, 3.921], [0.0, 4.158, 3.921], [-3.927, 5.54, 5.898], [-7.857, 5.589, 5.816], [0.014, 5.508, 5.94], [-1.945, 6.89, 5.848], [-5.89, 6.96, 5.926], [1.948, 6.946, 5.892], [-3.936, 9.679, 7.677], [-1.98, 8.323, 7.744], [-3.903, 4.122, 7.848], [-1.945, 2.72, 7.909], [-0.037, 4.202, 8.004], [-5.897, 8.321, 7.96], [-3.814, 10.995, 9.625], [-2.179, 7.157, 9.806], [-3.89, 5.353, 9.908], [-1.838, 1.376, 9.911], [-5.803, 6.863, 9.924], [-0.235, 5.715, 9.982], [-2.744, 9.353, 11.086], [1.735, 4.063, 11.331], [-3.691, 2.689, 11.88], [0.062, 1.052, 12.546], [-1.029, 5.092, 12.434], [-3.911, 6.73, 12.618], [-2.19, 9.504, 13.376], [1.182, 5.744, 13.772], [-2.628, 4.44, 14.314], [-0.114, 3.748, 14.568], [-5.973, 7.588, 14.924], [-1.259, 7.269, 15.226], [-4.145, 10.213, 15.465], [-4.894, 5.142, 15.299], [-2.029, 2.103, 15.038], [-0.05, 2.083, 16.651], [-1.568, 6.877, 18.228], [-1.871, 9.612, 17.582], [-2.607, 3.886, 17.366], [-4.879, 7.248, 17.775], [1.047, 5.221, 17.278], [0.548, 7.629, 19.738], [-3.926, 5.133, 19.755], [-5.818, 9.078, 20.335], [-2.365, 8.86, 20.465], [-8.141, 6.39, 19.563], [-0.927, 4.725, 20.491]]}, "structure_relaxed_in_r2scan": {"lattice_angstrom": [[3.921, 5.545, 0.0], [-7.841, 5.545, 0.0], [-3.078, -0.864, 38.597]], "species": ["Zn", "Zn", "Zn", "Ge", "La", "Ge", "Zn", "La", "La", "Si", "Si", "La", "Ge", "La", "Si", "Si", "Si", "La", "La", "Ge", "Si", "Ge", "Ge", "Si", "Ge", "Si", "Ge", "Ge", "Si", "Si", "Si", "Si", "Ge", "Ge", "Ge", "Si", "Si", "Si", "Ge", "Ge", "Ge", "Si", "Si", "Si", "Ge", "Ge", "Ge", "Si", "Si", "Si", "Ge", "Ge", "Ge", "Si", "Si", "Si", "Ge", "Ge", "Ge", "Si", "Si", "Si", "Ge", "Ge", "Ge", "Si", "Si", "Si", "Ge", "Ge", "Ge", "Ge", "Si", "Ge", "Si", "Ge", "Si", "Si", "Ge", "Si", "Ge", "Ge", "Si", "Zn", "La", "La", "La", "Zn", "La", "Si", "Ge", "Zn", "Zn", "Si", "La", "La", "Zn", "Zn", "Zn", "Zn", "Zn", "La", "La", "La", "Zn", "Zn", "Zn", "La", "La", "La"], "cartesian_positions_angstrom": [[-2.567, 7.399, -17.429], [-4.608, 8.984, -16.253], [-0.494, 6.478, -16.443], [-2.613, 2.438, -15.743], [0.345, 2.004, -15.824], [-4.533, 6.357, -16.011], [1.209, 4.874, -15.114], [-5.508, 3.626, -15.016], [-2.127, 5.242, -14.171], [3.548, 4.948, -14.225], [-3.807, 8.492, -12.984], [1.454, 7.008, -12.831], [0.225, 3.571, -12.9], [-5.986, 6.324, -12.689], [-1.58, 7.791, -12.142], [-3.966, 4.094, -11.98], [-0.215, 1.887, -10.913], [2.508, 4.143, -10.515], [-1.333, 4.904, -10.454], [-3.026, 7.654, -10.122], [-4.315, 5.495, -10.0], [-2.381, 1.584, -9.834], [-6.57, 6.346, -9.346], [-1.978, 8.263, -7.919], [-3.944, 4.182, -7.907], [-5.901, 8.174, -7.788], [0.116, 4.156, -7.928], [-3.831, 9.769, -7.815], [-1.941, 2.806, -7.852], [-3.922, 5.531, -5.898], [-7.868, 5.565, -5.845], [0.018, 5.495, -5.921], [-1.936, 6.898, -5.912], [-5.868, 6.893, -5.798], [1.93, 6.949, -5.879], [-1.96, 8.317, -3.921], [-5.881, 8.317, -3.921], [-1.96, 2.772, -3.921], [-3.921, 4.158, -3.921], [-3.921, 9.703, -3.921], [0.0, 4.158, -3.921], [-3.921, 5.545, -1.96], [0.0, 0.0, -1.96], [0.0, 5.545, -1.96], [-1.96, 6.931, -1.96], [-5.881, 6.931, -1.96], [1.96, 6.931, -1.96], [-1.96, 8.317, 0.0], [-5.881, 8.317, 0.0], [-1.96, 2.772, 0.0], [-3.921, 4.158, 0.0], [-3.921, 9.703, 0.0], [0.0, 4.158, 0.0], [-3.921, 5.545, 1.96], [-7.841, 5.545, 1.96], [0.0, 5.545, 1.96], [-1.96, 6.931, 1.96], [-5.881, 6.931, 1.96], [1.96, 6.931, 1.96], [-1.96, 8.317, 3.921], [1.96, 2.772, 3.921], [-1.96, 2.772, 3.921], [-3.921, 4.158, 3.921], [-3.921, 9.703, 3.921], [0.0, 4.158, 3.921], [-3.912, 5.538, 5.892], [-7.857, 5.574, 5.824], [0.017, 5.525, 5.911], [-1.943, 6.905, 5.854], [-5.887, 6.939, 5.904], [1.957, 6.943, 5.878], [-3.929, 9.661, 7.687], [-1.962, 8.33, 7.757], [-3.883, 4.133, 7.844], [-1.925, 2.722, 7.875], [-0.024, 4.207, 7.954], [-5.891, 8.296, 7.914], [-3.782, 11.003, 9.619], [-2.158, 7.18, 9.826], [-3.85, 5.386, 9.902], [-1.775, 1.4, 9.888], [-5.778, 6.849, 9.894], [-0.238, 5.716, 9.943], [-2.787, 9.355, 11.16], [1.738, 4.068, 11.165], [-3.661, 2.673, 11.799], [0.12, 1.085, 12.518], [-1.015, 5.062, 12.397], [-3.923, 6.693, 12.634], [-2.019, 9.582, 13.383], [1.231, 5.708, 13.693], [-2.609, 4.399, 14.259], [-0.063, 3.753, 14.606], [-5.943, 7.567, 15.01], [-1.191, 7.283, 15.178], [-4.091, 10.168, 15.407], [-4.807, 5.197, 15.378], [-1.984, 2.065, 15.024], [-0.018, 2.013, 16.672], [-1.62, 6.92, 18.198], [-1.746, 9.537, 17.633], [-2.471, 3.974, 17.324], [-4.935, 7.273, 17.906], [1.015, 5.321, 17.29], [0.446, 7.75, 19.593], [-4.058, 4.99, 19.745], [-5.901, 9.112, 20.494], [-2.504, 8.838, 20.567], [-8.385, 6.398, 19.64], [-1.073, 4.814, 20.548]]}}, {"contact_face": "(110)", "contact_strains_percent": [4.5, 4.5], "area_angstrom2": 43.5, "formula": "Ge24La14Si25Zn11", "electron_barrier_eV": 0.93, "hole_barrier_eV": 0.1, "interface_energy_J_per_m2": -0.94, "rough_electron_barriers_at_the_semiconductors_upper_and_lower_faces_from_the_field_in_its_middle_eV": [1.08, 0.79], "depth_of_the_deepest_atom_whose_bonding_differs_from_the_bulks_angstrom": 3.8, "k_mesh": [4, 4, 1], "largest_force_eV_per_angstrom": 0.077, "relaxation_settled": true, "thickest_mixed_layer_angstrom": 3.8, "contact_atoms": 25, "contact_atoms_over_3.6_angstrom_from_the_semiconductors": 10, "structure_from_the_learned_potential": {"lattice_angstrom": [[3.921, 5.545, 0.0], [-3.921, 5.545, 0.0], [-0.817, -0.598, 39.712]], "species": ["Zn", "Zn", "Zn", "La", "La", "Zn", "Ge", "Si", "Si", "La", "La", "La", "Si", "Ge", "Si", "Ge", "Ge", "Si", "Ge", "Si", "Si", "Si", "Ge", "Ge", "Si", "Si", "Ge", "Ge", "Si", "Si", "Ge", "Ge", "Si", "Si", "Ge", "Ge", "Si", "Si", "Ge", "Ge", "Si", "Si", "Ge", "Ge", "Si", "Si", "Ge", "Ge", "Si", "Ge", "Si", "Ge", "Ge", "La", "Si", "La", "Si", "Ge", "Ge", "La", "Si", "Zn", "La", "Zn", "La", "Zn", "Zn", "Zn", "La", "La", "Zn", "Zn", "La", "La"], "cartesian_positions_angstrom": [[2.088, 9.772, -17.403], [-1.212, 6.277, -15.887], [0.184, 8.232, -16.489], [3.55, 6.045, -15.663], [1.033, 4.05, -15.936], [2.024, 9.187, -14.886], [0.847, 6.698, -14.181], [-0.314, 8.978, -14.035], [-0.146, 2.712, -13.486], [-1.887, 6.349, -12.769], [1.796, 4.674, -11.993], [1.511, 8.654, -11.524], [-0.279, 5.488, -9.916], [-1.93, 7.312, -9.904], [-3.708, 5.54, -9.949], [1.962, 6.539, -9.584], [-0.09, 4.163, -7.875], [1.967, 2.908, -7.842], [0.103, 9.718, -7.907], [-1.962, 2.634, -7.832], [-3.875, 5.535, -5.908], [-0.039, 5.537, -5.893], [-1.956, 6.985, -5.908], [1.964, 6.869, -5.842], [-1.96, 8.317, -3.921], [-1.96, 2.772, -3.921], [0.0, 9.703, -3.921], [0.0, 4.158, -3.921], [0.0, 0.0, -1.96], [0.0, 5.545, -1.96], [-1.96, 6.931, -1.96], [1.96, 6.931, -1.96], [-1.96, 8.317, 0.0], [-1.96, 2.772, 0.0], [0.0, 9.703, 0.0], [0.0, 4.158, 0.0], [-3.921, 5.545, 1.96], [0.0, 5.545, 1.96], [-1.96, 6.931, 1.96], [1.96, 6.931, 1.96], [1.96, 2.772, 3.921], [-1.96, 2.772, 3.921], [0.0, 9.703, 3.921], [0.0, 4.158, 3.921], [-3.939, 5.523, 5.939], [0.007, 5.496, 5.924], [-1.952, 6.912, 5.911], [1.944, 6.914, 5.812], [-2.026, 2.84, 7.695], [0.067, 4.12, 7.92], [-1.927, 8.173, 7.977], [-0.076, 9.795, 8.003], [1.82, 6.605, 9.257], [-1.748, 5.597, 9.962], [-0.92, 2.438, 10.898], [1.905, 4.065, 10.76], [0.528, 7.559, 11.148], [0.521, 1.354, 12.555], [0.201, 5.988, 13.059], [-2.162, 3.498, 13.44], [2.717, 5.431, 13.686], [0.939, 3.622, 14.168], [-2.933, 6.518, 15.619], [-0.8, 9.326, 15.652], [0.898, 6.268, 16.075], [-0.898, 3.569, 16.298], [-0.887, 5.763, 18.436], [3.061, 6.721, 18.308], [0.811, 9.29, 18.394], [1.412, 3.257, 18.386], [-0.766, 3.614, 20.548], [-1.088, 9.293, 21.192], [1.121, 6.434, 20.722], [-2.718, 6.45, 20.918]]}, "structure_relaxed_in_r2scan": {"lattice_angstrom": [[3.921, 5.545, 0.0], [-3.921, 5.545, 0.0], [-0.832, -0.635, 39.722]], "species": ["Zn", "Zn", "Zn", "La", "La", "Zn", "Ge", "Si", "Si", "La", "La", "La", "Si", "Ge", "Si", "Ge", "Ge", "Si", "Ge", "Si", "Si", "Si", "Ge", "Ge", "Si", "Si", "Ge", "Ge", "Si", "Si", "Ge", "Ge", "Si", "Si", "Ge", "Ge", "Si", "Si", "Ge", "Ge", "Si", "Si", "Ge", "Ge", "Si", "Si", "Ge", "Ge", "Si", "Ge", "Si", "Ge", "Ge", "La", "Si", "La", "Si", "Ge", "Ge", "La", "Si", "Zn", "La", "Zn", "La", "Zn", "Zn", "Zn", "La", "La", "Zn", "Zn", "La", "La"], "cartesian_positions_angstrom": [[2.19, 9.842, -17.39], [-1.087, 6.372, -15.975], [0.208, 8.405, -16.509], [3.684, 6.141, -15.576], [1.148, 4.057, -15.903], [2.116, 9.195, -14.925], [0.891, 6.785, -14.24], [-0.201, 9.07, -14.011], [-0.038, 2.774, -13.477], [-1.76, 6.438, -12.757], [1.885, 4.747, -11.952], [1.695, 8.853, -11.523], [-0.209, 5.518, -9.863], [-1.945, 7.296, -9.883], [-3.766, 5.584, -9.892], [1.938, 6.671, -9.632], [-0.095, 4.157, -7.852], [1.959, 2.895, -7.819], [0.07, 9.738, -7.874], [-1.987, 2.673, -7.785], [-3.891, 5.546, -5.884], [-0.052, 5.538, -5.878], [-1.968, 6.984, -5.894], [1.946, 6.87, -5.839], [-1.96, 8.317, -3.921], [-1.96, 2.772, -3.921], [0.0, 9.703, -3.921], [0.0, 4.158, -3.921], [0.0, 0.0, -1.96], [0.0, 5.545, -1.96], [-1.96, 6.931, -1.96], [1.96, 6.931, -1.96], [-1.96, 8.317, 0.0], [-1.96, 2.772, 0.0], [0.0, 9.703, 0.0], [0.0, 4.158, 0.0], [-3.921, 5.545, 1.96], [0.0, 5.545, 1.96], [-1.96, 6.931, 1.96], [1.96, 6.931, 1.96], [1.96, 2.772, 3.921], [-1.96, 2.772, 3.921], [0.0, 9.703, 3.921], [0.0, 4.158, 3.921], [-3.931, 5.504, 5.933], [0.013, 5.512, 5.907], [-1.96, 6.906, 5.898], [1.963, 6.904, 5.799], [-1.992, 2.844, 7.647], [0.06, 4.17, 7.924], [-1.958, 8.184, 7.957], [-0.07, 9.734, 7.98], [1.963, 6.639, 9.241], [-1.908, 5.61, 9.841], [-0.925, 2.504, 10.904], [1.9, 4.104, 10.679], [0.538, 7.577, 11.032], [0.505, 1.472, 12.609], [0.308, 6.094, 13.023], [-2.154, 3.645, 13.336], [2.779, 5.417, 13.649], [0.924, 3.649, 14.162], [-2.993, 6.584, 15.729], [-0.786, 9.357, 15.592], [0.898, 6.418, 15.981], [-0.92, 3.666, 16.256], [-0.942, 5.893, 18.429], [3.048, 6.861, 18.346], [0.841, 9.245, 18.393], [1.452, 3.654, 18.392], [-0.793, 3.687, 20.56], [-1.018, 9.385, 21.227], [1.032, 6.422, 20.818], [-2.879, 6.499, 20.884]]}}, {"contact_face": "(100)", "contact_strains_percent": [4.5, -1.5], "area_angstrom2": 87.0, "formula": "Ge50La31Si50Zn24", "electron_barrier_eV": 0.55, "hole_barrier_eV": 0.48, "interface_energy_J_per_m2": -0.64, "rough_electron_barriers_at_the_semiconductors_upper_and_lower_faces_from_the_field_in_its_middle_eV": [0.16, 0.95], "depth_of_the_deepest_atom_whose_bonding_differs_from_the_bulks_angstrom": 3.9, "k_mesh": [6, 2, 1], "largest_force_eV_per_angstrom": 0.099, "relaxation_settled": true, "thickest_mixed_layer_angstrom": 6.1, "contact_atoms": 55, "contact_atoms_over_3.6_angstrom_from_the_semiconductors": 18, "structure_from_the_learned_potential": {"lattice_angstrom": [[0.0, 5.545, 0.0], [-15.682, 0.0, 0.0], [-5.681, -2.455, 40.724]], "species": ["Si", "Zn", "Zn", "Si", "Ge", "Zn", "Zn", "Si", "Zn", "Zn", "Si", "La", "La", "La", "Ge", "Si", "Si", "Si", "La", "Ge", "La", "Ge", "Si", "Ge", "Ge", "La", "Si", "Si", "Ge", "Ge", "Ge", "Ge", "Si", "Si", "Si", "Si", "Si", "Si", "Ge", "Ge", "Ge", "Ge", "Si", "Si", "Si", "Si", "Ge", "Ge", "Ge", "Ge", "Si", "Si", "Si", "Si", "Ge", "Ge", "Ge", "Ge", "Si", "Si", "Si", "Si", "Ge", "Ge", "Ge", "Ge", "Si", "Si", "Si", "Si", "Ge", "Ge", "Ge", "Ge", "Si", "Si", "Si", "Si", "Ge", "Ge", "Ge", "Ge", "Si", "Si", "Si", "Si", "Ge", "Ge", "Ge", "Ge", "Ge", "Ge", "Si", "Si", "Ge", "Si", "Ge", "Si", "La", "Ge", "Ge", "Si", "Si", "Ge", "Ge", "Ge", "La", "La", "Ge", "Ge", "Ge", "Si", "La", "La", "La", "La", "Zn", "Si", "Zn", "Si", "Zn", "Si", "Zn", "Zn", "Zn", "La", "La", "La", "La", "La", "La", "Zn", "Zn", "Zn", "Zn", "Zn", "Zn", "La", "La", "La", "La", "La", "La", "Zn", "Zn", "Zn", "Zn", "Zn", "Zn", "La", "La", "La", "La", "La", "La"], "cartesian_positions_angstrom": [[-2.556, 2.566, -15.415], [-4.584, 4.575, -15.202], [-9.976, 4.727, -14.983], [-7.887, 2.797, -15.043], [-15.284, 5.057, -14.503], [-13.611, 3.257, -13.705], [-9.458, 1.325, -13.76], [-1.117, 3.208, -13.626], [-11.03, 3.221, -13.35], [-4.708, 2.848, -13.231], [-15.314, 1.495, -12.933], [-12.474, 0.563, -12.857], [-2.551, 0.412, -13.103], [-6.644, 0.142, -12.914], [-9.642, 5.066, -11.882], [-2.425, 3.143, -11.62], [-12.511, 3.318, -11.313], [-6.403, 2.946, -11.275], [-15.365, 4.586, -10.912], [-4.435, 4.355, -11.059], [-9.453, 2.331, -10.637], [-7.553, 4.974, -10.167], [-11.623, 5.152, -10.035], [-1.172, 1.731, -10.094], [-13.532, 1.516, -9.95], [-4.282, 1.433, -9.603], [-13.721, 2.802, -7.87], [-1.857, 2.826, -7.937], [-11.697, 4.116, -7.809], [-7.959, 4.105, -7.825], [-15.638, 4.316, -7.914], [-3.934, 4.2, -7.989], [-9.85, 2.613, -7.764], [-5.973, 2.839, -7.761], [-11.779, 0.003, -5.882], [-7.843, 0.001, -5.9], [-3.888, -0.033, -5.946], [0.008, 0.007, -5.884], [-13.723, 1.4, -5.896], [-9.806, 1.337, -5.79], [-5.862, 1.369, -5.883], [-1.947, 1.413, -5.937], [-9.802, 2.772, -3.921], [-5.881, 2.772, -3.921], [-1.96, 2.772, -3.921], [-13.722, 2.772, -3.921], [-11.762, 4.158, -3.921], [-7.841, 4.158, -3.921], [-3.921, 4.158, -3.921], [0.0, 4.158, -3.921], [-7.841, 0.0, -1.96], [-3.921, 0.0, -1.96], [0.0, 0.0, -1.96], [-11.762, 0.0, -1.96], [-9.802, 1.386, -1.96], [-5.881, 1.386, -1.96], [-1.96, 1.386, -1.96], [-13.722, 1.386, -1.96], [-5.881, 2.772, 0.0], [-1.96, 2.772, 0.0], [-13.722, 2.772, 0.0], [-9.802, 2.772, 0.0], [-7.841, 4.158, 0.0], [-3.921, 4.158, 0.0], [0.0, 4.158, 0.0], [-11.762, 4.158, 0.0], [-3.921, 0.0, 1.96], [0.0, 0.0, 1.96], [-11.762, 0.0, 1.96], [-7.841, 0.0, 1.96], [-5.881, 1.386, 1.96], [-1.96, 1.386, 1.96], [-13.722, 1.386, 1.96], [-9.802, 1.386, 1.96], [-1.96, 2.772, 3.921], [-13.722, 2.772, 3.921], [-9.802, 2.772, 3.921], [-5.881, 2.772, 3.921], [-3.921, 4.158, 3.921], [0.0, 4.158, 3.921], [-11.762, 4.158, 3.921], [-7.841, 4.158, 3.921], [-0.007, 0.035, 5.818], [-11.668, -0.064, 5.836], [-7.84, 0.063, 6.065], [-3.955, -0.005, 5.946], [-1.994, 1.376, 5.851], [-13.7, 1.314, 5.831], [-9.87, 1.496, 5.95], [-5.867, 1.476, 6.031], [-11.322, 3.382, 7.121], [-15.539, 4.115, 7.666], [-1.865, 2.817, 7.745], [-13.591, 2.644, 7.844], [-3.814, 4.256, 8.008], [-5.784, 2.8, 8.155], [-7.656, 4.426, 8.261], [-9.98, 3.799, 9.038], [-12.615, 5.506, 8.842], [-1.565, 1.511, 9.694], [-15.541, 5.254, 9.871], [-3.522, 0.193, 10.016], [-6.78, 5.335, 10.418], [-5.291, 1.729, 10.402], [-11.151, 2.368, 10.731], [-10.274, 5.46, 10.814], [-8.104, 2.561, 10.862], [-14.115, 2.166, 11.035], [-1.065, 3.484, 11.189], [-12.462, 4.676, 11.95], [-3.036, 4.574, 12.071], [-8.345, 5.372, 12.223], [-5.751, 4.16, 13.293], [-2.835, 1.799, 12.984], [-15.238, 4.852, 13.49], [-10.881, 1.217, 13.694], [-7.72, 1.583, 13.866], [-13.814, 2.136, 14.11], [-8.936, 3.797, 14.113], [-12.157, 3.951, 14.322], [-2.574, 4.658, 14.902], [-5.483, 1.477, 14.924], [-0.377, 2.237, 15.302], [-13.302, 0.187, 15.766], [-7.737, 5.358, 15.665], [-5.078, 4.729, 17.13], [-3.084, 2.069, 16.746], [-10.482, 4.829, 16.948], [-7.656, 2.505, 16.886], [-0.588, 5.034, 17.272], [-13.354, 2.872, 16.986], [-5.36, 1.882, 19.116], [-2.954, 5.352, 19.27], [-10.709, 1.98, 18.482], [-7.905, 5.389, 18.539], [-0.065, 2.181, 18.757], [-13.215, 5.692, 18.534], [-5.748, 4.817, 20.751], [-2.578, 2.515, 20.507], [-10.773, 5.101, 20.722], [-8.325, 2.462, 20.334], [0.086, 5.093, 20.684], [-13.059, 2.662, 20.567], [-5.295, 1.974, 22.029], [-2.988, 5.371, 22.121], [-10.56, 2.147, 22.655], [-8.187, 5.557, 22.543], [-0.069, 2.23, 22.498], [-13.425, 5.794, 22.7], [-5.244, 5.187, 24.585], [-2.912, 2.365, 24.113], [-10.879, 5.002, 24.438], [-7.657, 2.73, 23.907], [-0.682, 5.185, 24.301], [-13.278, 2.96, 24.163]]}, "structure_relaxed_in_r2scan": {"lattice_angstrom": [[0.0, 5.545, 0.0], [-15.682, 0.0, 0.0], [-5.853, -2.532, 40.9]], "species": ["Si", "Zn", "Zn", "Si", "Ge", "Zn", "Zn", "Si", "Zn", "Zn", "Si", "La", "La", "La", "Ge", "Si", "Si", "Si", "La", "Ge", "La", "Ge", "Si", "Ge", "Ge", "La", "Si", "Si", "Ge", "Ge", "Ge", "Ge", "Si", "Si", "Si", "Si", "Si", "Si", "Ge", "Ge", "Ge", "Ge", "Si", "Si", "Si", "Si", "Ge", "Ge", "Ge", "Ge", "Si", "Si", "Si", "Si", "Ge", "Ge", "Ge", "Ge", "Si", "Si", "Si", "Si", "Ge", "Ge", "Ge", "Ge", "Si", "Si", "Si", "Si", "Ge", "Ge", "Ge", "Ge", "Si", "Si", "Si", "Si", "Ge", "Ge", "Ge", "Ge", "Si", "Si", "Si", "Si", "Ge", "Ge", "Ge", "Ge", "Ge", "Ge", "Si", "Si", "Ge", "Si", "Ge", "Si", "La", "Ge", "Ge", "Si", "Si", "Ge", "Ge", "Ge", "La", "La", "Ge", "Ge", "Ge", "Si", "La", "La", "La", "La", "Zn", "Si", "Zn", "Si", "Zn", "Si", "Zn", "Zn", "Zn", "La", "La", "La", "La", "La", "La", "Zn", "Zn", "Zn", "Zn", "Zn", "Zn", "La", "La", "La", "La", "La", "La", "Zn", "Zn", "Zn", "Zn", "Zn", "Zn", "La", "La", "La", "La", "La", "La"], "cartesian_positions_angstrom": [[-2.513, 2.581, -15.477], [-4.586, 4.59, -15.212], [-9.669, 4.635, -14.715], [-7.619, 2.808, -14.586], [-15.237, 5.107, -14.467], [-13.729, 3.328, -13.546], [-9.499, 1.372, -13.639], [-1.159, 3.276, -13.697], [-11.164, 3.219, -13.442], [-5.184, 2.857, -13.371], [-15.364, 1.542, -13.002], [-12.522, 0.59, -12.794], [-2.664, 0.511, -13.106], [-6.724, 0.156, -12.867], [-9.713, 5.039, -11.861], [-2.378, 3.224, -11.628], [-12.48, 3.35, -11.249], [-6.381, 2.9, -11.03], [-15.418, 4.649, -10.845], [-4.466, 4.308, -11.166], [-9.434, 2.274, -10.585], [-7.618, 4.995, -10.13], [-11.639, 5.218, -9.976], [-1.14, 1.756, -10.122], [-13.549, 1.561, -9.931], [-4.173, 1.368, -9.525], [-13.711, 2.803, -7.836], [-1.839, 2.828, -7.91], [-11.71, 4.135, -7.775], [-7.985, 4.118, -7.816], [-15.629, 4.325, -7.894], [-3.912, 4.187, -7.986], [-9.883, 2.606, -7.76], [-5.994, 2.838, -7.871], [-11.769, 0.019, -5.857], [-7.849, 0.019, -5.89], [-3.922, -0.035, -5.934], [0.014, 0.008, -5.869], [-13.718, 1.399, -5.876], [-9.806, 1.353, -5.786], [-5.878, 1.401, -5.922], [-1.958, 1.39, -5.936], [-9.802, 2.772, -3.921], [-5.881, 2.772, -3.921], [-1.96, 2.772, -3.921], [-13.722, 2.772, -3.921], [-11.762, 4.158, -3.921], [-7.841, 4.158, -3.921], [-3.921, 4.158, -3.921], [0.0, 4.158, -3.921], [-7.841, 0.0, -1.96], [-3.921, 0.0, -1.96], [0.0, 0.0, -1.96], [-11.762, 0.0, -1.96], [-9.802, 1.386, -1.96], [-5.881, 1.386, -1.96], [-1.96, 1.386, -1.96], [-13.722, 1.386, -1.96], [-5.881, 2.772, 0.0], [-1.96, 2.772, 0.0], [-13.722, 2.772, 0.0], [-9.802, 2.772, 0.0], [-7.841, 4.158, 0.0], [-3.921, 4.158, 0.0], [0.0, 4.158, 0.0], [-11.762, 4.158, 0.0], [-3.921, 0.0, 1.96], [0.0, 0.0, 1.96], [-11.762, 0.0, 1.96], [-7.841, 0.0, 1.96], [-5.881, 1.386, 1.96], [-1.96, 1.386, 1.96], [-13.722, 1.386, 1.96], [-9.802, 1.386, 1.96], [-1.96, 2.772, 3.921], [-13.722, 2.772, 3.921], [-9.802, 2.772, 3.921], [-5.881, 2.772, 3.921], [-3.921, 4.158, 3.921], [0.0, 4.158, 3.921], [-11.762, 4.158, 3.921], [-7.841, 4.158, 3.921], [-0.007, 0.014, 5.833], [-11.692, -0.058, 5.843], [-7.86, 0.057, 6.084], [-3.946, -0.002, 5.926], [-1.983, 1.374, 5.844], [-13.719, 1.323, 5.841], [-9.895, 1.499, 5.946], [-5.875, 1.464, 6.019], [-11.317, 3.383, 7.132], [-15.533, 4.112, 7.696], [-1.841, 2.802, 7.738], [-13.603, 2.595, 7.876], [-3.786, 4.25, 7.966], [-5.747, 2.798, 8.106], [-7.615, 4.412, 8.288], [-9.901, 3.684, 9.029], [-12.638, 5.402, 8.923], [-1.606, 1.485, 9.686], [-15.565, 5.291, 9.889], [-3.562, 0.148, 9.948], [-6.728, 5.302, 10.429], [-5.277, 1.731, 10.316], [-11.034, 2.16, 10.566], [-10.185, 5.356, 10.812], [-8.043, 2.562, 10.993], [-13.995, 2.199, 11.122], [-1.061, 3.401, 11.197], [-12.46, 4.856, 11.925], [-3.015, 4.556, 11.986], [-8.293, 5.394, 12.3], [-5.731, 4.209, 13.311], [-3.028, 1.792, 13.115], [-15.33, 4.908, 13.381], [-10.826, 1.226, 13.753], [-7.707, 1.688, 13.901], [-13.893, 2.076, 14.178], [-8.949, 3.826, 14.133], [-12.294, 3.927, 14.21], [-2.639, 4.573, 14.946], [-5.567, 1.532, 15.062], [-0.478, 2.244, 15.185], [-13.284, 0.094, 15.675], [-7.754, 5.438, 15.643], [-5.148, 4.732, 17.038], [-2.994, 2.14, 16.907], [-10.485, 4.923, 16.879], [-7.831, 2.539, 17.02], [-0.515, 5.026, 17.196], [-13.46, 2.724, 17.028], [-5.41, 1.845, 19.139], [-2.937, 5.375, 19.252], [-10.7, 2.061, 18.522], [-7.916, 5.39, 18.684], [-0.27, 2.14, 18.886], [-13.218, 5.559, 18.64], [-5.616, 4.834, 20.845], [-2.782, 2.5, 20.77], [-10.652, 5.035, 20.596], [-8.192, 2.471, 20.534], [-0.072, 5.025, 20.656], [-13.225, 2.604, 20.589], [-5.433, 1.949, 22.332], [-2.847, 5.336, 22.434], [-10.676, 2.007, 22.623], [-8.165, 5.51, 22.642], [-0.095, 2.142, 22.478], [-13.291, 5.62, 22.406], [-5.291, 5.107, 24.684], [-2.775, 2.122, 24.561], [-10.979, 4.907, 24.478], [-7.822, 2.669, 24.181], [-0.243, 5.011, 24.389], [-13.304, 2.665, 24.359]]}}], "notes_on_the_results": {"notes": ["in cell 3 part of the thin contact has sheared or left its crystal's sites, and the interface energy includes what that gained", "at hole barriers under 0.13 eV the Fermi level is inside r²SCAN's own valence band, whose holes may hold the barrier up", "in all of its cells the two crystals have mixed, so the interface isn't abrupt: the barrier there is that of the mixed layer found, and not of the contact's own crystal and face, and the interface energy includes the heat of that reaction, as far as this thin cell and short search let it go", "the search could add or remove atoms at the chemical potentials given, as if from a reservoir, and the interface energy includes what that gained; had the two crystals been their only source, with pure elements left over, the same cells would give −0.74 J/m², or less if those elements reacted in turn", "in cell 2 the thin contact has sheared, changed its structure or lost its order, as most atoms in its middle have left its crystal's sites, and the interface energy includes what that gained"]}, "run_times": ["structure search with the learned potential PET-MAD, 4 runs (74 to 167 atoms): 297 to 622 s each on 16 vCPUs (AMD EPYC, Intel Xeon).", "r²SCAN relaxation in our DFT code, 3 runs (74 to 155 atoms): 68 to 500 s each on 16 vCPUs (AMD EPYC).", "r²SCAN single point in our DFT code, 3 runs (74 to 155 atoms): 64 to 221 s each on 16 vCPUs (AMD EPYC).", "structure search with the learned potential PET-MAD, 2 runs (112 to 168 atoms): 599 to 1,082 s each on 16 vCPUs (AMD EPYC).", "r²SCAN relaxation of a contact's cell in our DFT code (168 atoms): 283 s on 32 vCPUs (Intel Xeon).", "r²SCAN single point of a contact's cell in our DFT code (168 atoms): 102 s on 32 vCPUs (Intel Xeon).", "r²SCAN single point of the bulk semiconductor in our DFT code (2 atoms): 9 s on 16 vCPUs (Intel Xeon).", "r²SCAN single points of the bulk references in our DFT code, 3 runs (1 to 2 atoms): 4 to 10 s each on 8 vCPUs (AMD EPYC, Intel Xeon).", "r²SCAN single points of the bulk references in our DFT code, 3 runs (2 atoms): 3 to 4 s each on 16 vCPUs (AMD EPYC)."]}